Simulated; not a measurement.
{"material": "amorphous P₁₄Se₄₇Te₃₉", "nominal_atomic_percent": {"P": 14.0, "Se": 47.0, "Te": 39.0}, "how_its_cells_were_made": "A learned potential (a NEP) cooled 6 melts of about 100 atoms (starting temperature 1200 K) at 0.7 K/ps, under 0.3 GPa, and another, PET-MAD, annealed them. VASP, in r²SCAN+rVV10 without spin, then relaxed each glass's atoms and volume at 0 K. The melts were cooled under a load, which was chosen to bring six trial glasses near their measured densities. So fast a quench leaves more disorder than a real glass has, and the composition may really crystallise or unmix.", "cells": 6, "density": {"method": "The volume that VASP's r²SCAN+rVV10 gave after the learned potential's quench.", "known_error": "It was about 4% under the measured density in 32 chalcogenide glasses and films.", "g_per_cm3": 4.75}, "thermal_conductivity": {"method": "Calculated by the harmonic theory of Allen and Feldman, in r²SCAN+rVV10 without spin, by our plane-wave PAW DFT code. That relaxed each cell's atoms again at its volume, to 0.003 eV/Å, and found its force constants by perturbation theory, at 300 eV and Γ. They were interpolated to 4×4×4 wavevectors, with the long-ranged forces of the Born charges. Those forces are left out in cells 1, 3, 4, 5 and 6, where the filled and empty levels at that k-point, which may be a defect's, lie within 0.5 eV, and the levels there are smeared by 0.05 eV. A mode's diffusivity sums its couplings to the others by the heat flux, and we gave that sum's delta function a Gaussian's standard deviation of 0.32 meV, which is four spacings of the lower half of the modes. The modes have Bose–Einstein statistics, and the structure is frozen at every temperature. Anharmonicity, the long free paths of sound waves, any electrons' heat and a film's interfaces are left out.", "known_error": "It usually reads low, and it failed its check on changes. For about 35 chalcogenide glasses and films at room temperature, it gave a median of about 0.75 of the measured value, and 0.6 to 1.15 for eight in ten. Most bulk selenides read about 0.7, as did Ge₂Sb₂Te₅, the best-measured film, while one laboratory's films and two Te-rich glasses mostly read high. It followed the changes among bulk Ge–Ga–Se glasses, but among like tellurides it did worse than assuming none. Other temperatures are unchecked, and many such glasses soften or crystallise below 600 K.", "numerical_tests": "In tests on about ten chalcogenide cells, another k-point moved the value at 300 K by up to 4%, and the recommended 500 eV by about 1% at most. Leaving out the Born charges' forces lowered it by 2 to 6%. VASP's force constants, with our own sum, gave 7% more in one cell. Twice the atoms moved GeSe₂'s by −1 ± 3%.", "cautions": ["Some of these results are doubtful; see the notes after them."], "at_300_k_w_per_m_k": 0.132, "its_standard_error_over_the_cells": 0.003, "by_cell_at_300_k_w_per_m_k": {"1": 0.135, "2": 0.126, "3": 0.137, "4": 0.143, "5": 0.132, "6": 0.122}, "thermal_diffusivity_at_300_k_mm2_per_s": 0.107, "by_temperature_w_per_m_k": {"100 K": 0.125, "150 K": 0.129, "200 K": 0.131, "250 K": 0.132, "300 K": 0.132, "400 K": 0.133, "500 K": 0.133, "600 K": 0.133}, "notes_on_the_results": {"cautions": ["In cell 4, some interpolated modes away from Γ are imaginary, and are left out."]}}, "minimum_thermal_conductivity": {"method": "Cahill and Pohl's formula, for comparison, with the speeds of sound from Voigt's averages of VASP's r²SCAN+rVV10 elastic constants. For those a learned potential proposed how the ions follow a strain.", "known_error": "It reads high. For about 35 chalcogenides, the value at 300 K was a median 1.3 times the measured one, and 1.1 to 2.1 for eight in ten. Such cells' Young's moduli average about 14% under the measured ones, so the speeds are probably a little low.", "longitudinal_and_transverse_speeds_km_per_s": [2.19, 1.18], "at_300_k_w_per_m_k": 0.25, "at_high_temperature_w_per_m_k": 0.25}, "thermodynamics": {"method": "Our harmonic sums over the same r²SCAN+rVV10 modes of our DFT code, at constant volume.", "known_error": "They weren't checked against measurements. They leave out anharmonicity, expansion, the glass transition and the configurational entropy.", "heat_capacity_j_per_g_k": {"100 K": 0.201, "150 K": 0.23, "200 K": 0.246, "250 K": 0.254, "300 K": 0.26, "400 K": 0.265, "500 K": 0.268, "600 K": 0.27}, "vibrational_entropy_at_300_k_j_per_k_and_mole_of_atoms": 44.7, "zero_point_energy_mev_per_atom": 24.8}, "vibrations": {"method": "Our sums over the same harmonic r²SCAN+rVV10 modes and Allen–Feldman diffusivities of our DFT code, with the cells pooled. A participation ratio is 1 where all atoms share a mode's energy equally.", "known_error": "They weren't checked against measurements. In four cells of various glasses, VASP's wavenumbers agreed within about 5 cm⁻¹ (root mean square). So small a cell describes the lowest band poorly, and overstates a localised mode's participation ratio.", "columns": ["per cent of the modes", "their mean diffusivity in mm²/s", "per cent of the conductivity at 300 K", "their mean participation ratio at Γ", "per cent of the infrared intensity at Γ, by the Born charges of cell 2"], "by_wavenumber_per_cm": {"0 to 50": [21.5, 0.266, 56.0, 0.43, 3.6], "50 to 100": [29.6, 0.123, 35.4, 0.38, 17.2], "100 to 150": [15.4, 0.039, 5.8, 0.19, 13.7], "150 to 200": [13.1, 0.016, 1.9, 0.09, 12.2], "200 to 250": [6.5, 0.005, 0.3, 0.05, 3.8], "250 to 300": [2.4, 0.002, 0.0, 0.03, 3.7], "300 to 350": [4.3, 0.004, 0.1, 0.04, 18.0], "350 to 400": [4.8, 0.008, 0.3, 0.04, 10.8], "400 to 450": [1.5, 0.008, 0.1, 0.02, 1.9], "450 to 500": [0.7, 0.002, 0.0, 0.02, 15.0], "500 to 550": [0.2, 0.0, 0.0, 0.02, 0.0]}}, "run_times": ["r²SCAN+rVV10 relaxation, perturbation theory and Allen–Feldman sums in our DFT code, 5 runs (100 atoms): 984 to 1,184 s each on 16 vCPUs (AMD EPYC).", "r²SCAN+rVV10 relaxation, perturbation theory with a field and Allen–Feldman sums in our DFT code (100 atoms): 1,356 s on 16 vCPUs (AMD EPYC)."]}